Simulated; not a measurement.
{"formula": "AlCrSe3", "space_group": "Cmc2_1", "property": "refractive index and optical absorption", "method": {"name": "r²SCAN+rVV10 by independent particles, moved to HSE06's gap, without excitons, local fields, phonons or spin–orbit coupling", "program": "dft", "known_error": "We have no test on magnets, and in our tests on 54 other crystals with direct gaps over 1.2 eV, it missed the refractive index measured below the gap by 3% on average."}, "notes": ["In a magnet one shift for all transitions is crude, and those within an ion's own shell, which colour many such crystals, are missing. Local fields would lower the index and the absorption most for light polarised perpendicular to its layers. In our tests on four layered semiconductors, that index less the one within the layers was 0.2 to 0.6 too high, so a large birefringence may be half the real one, and a small one many times too small or of the wrong sign.", "HSE06 can open a false gap in a magnetic chalcogenide, pnictide or intermetallic compound of V, Cr, Fe, Co or Ni that is really a metal, or make a real gap far too wide: in one of our tests three times the measured one.", "The onsets share the error of HSE06's gap. In our tests on 44 magnetic insulators of 3d metals, HSE06 missed the measured gap, mostly an edge of absorption, by 0.7 eV on average, and was usually too wide.", "The remaining notes are on the crystal's structure and ground state.", "Without a U, the gap in r²SCAN+rVV10 of a compound with moments on an open d shell can be several times too narrow.", "r²SCAN+rVV10 can choose the wrong magnetic order, or give one to a crystal that really has none."], "caution": "The crystal's structure or ground state is in some doubt; see the notes after the results.", "values": {"refractive_index_at_long_wavelengths": 2.86, "electronic_permittivity": 8.16, "refractive_index_at_589_nm": 3.39, "refractive_index_at_589_nm_by_polarisation": {"along a": 3.51, "along b": 3.16, "along c": 3.53}, "birefringence_at_long_wavelengths": 0.147, "birefringence_at_589_nm": 0.371, "abbe_number": null, "onset_of_direct_absorption_at_1_per_μm_eV": 1.69, "onset_above_band_gap_eV": 0.45, "onset_of_direct_absorption_at_10_per_μm_eV": 2.08, "direct_absorption_at_589_nm_per_μm": 11, "efficiency_of_an_ideal_solar_cell_0.5_μm_thick_by_direct_absorption_percent": 19.9}, "structure": {"cell": {"a": 3.771, "b": 19.368, "c": 6.14}, "sites": [["Al", "4a", 0, 0.1205, 0], ["Cr", "4a", 0, 0.329, 0.0694], ["Se", "4a", 0, 0.1082, 0.38], ["Se", "4a", 0, 0.2272, 0.7981], ["Se", "4a", 0, 0.4337, 0.3329]], "relaxed_in": "r²SCAN+rVV10", "starting_structure": "a calculated one, made by putting other elements into a structure from the Materials Project or the Crystallography Open Database and relaxing it with the learned potential PET-OMat"}, "ground_state": {"method": "r²SCAN+rVV10", "program": "dft", "energy_above_hull_meV_per_atom": 18, "magnetic_order": "ferromagnetic", "kind_of_order_is_decided_in_this_method": false}, "notes_on_the_results": {"notes": ["Every transition is moved up by 0.41 eV, which makes the least direct gap 1.63 eV, as in HSE06. The band gap in HSE06 is 1.24 eV, and without phonons nothing is absorbed between the two.", "The transition across r²SCAN+rVV10's least direct gap, at Γ, is weak: its Kane energy 2|p|²/m is 0.33 eV, as a mean over polarisations (0.00 along a, 0.00 along b and 0.98 along c). The first transition at that point whose mean Kane energy is 1 eV or more lies 1.21 eV higher.", "Some polarisation reaches 1 per μm at 1.65 eV, and at 1.79 eV all of them do, a spread of 0.14 eV. By axis, it is first reached at 1.79 eV along a, 1.70 eV along b and 1.65 eV along c.", "Up to 9 eV, the mean ε₂, smoothed by 0.1 eV, has peaks of 8.4 at 3.7 eV, 7.3 at 4.4 eV and 7.1 at 7.3 eV.", "Light of 589 nm lies above the direct gap, so the index there is the real part of a complex one, which we haven't tested and which can change fast with the wavelength. The mean index doesn't rise from 656 nm to 486, where it is 3.32 and 3.24, so it has no Abbe number.", "Sunlight (AM1.5G) offers 38.1 mA/cm² above the band gap of 1.24 eV, of which a film 500 nm thick on a mirror, with no reflection at its front, absorbs 23.2 by direct transitions. With only the radiative loss of a perfect absorber with that gap, a film's efficiency would be 19.9%. With so indirect a gap a real film also absorbs with a phonon's help, as silicon does, and could be far more efficient.", "The remaining notes are on the crystal's structure and ground state.", "The crystal lies 18 meV per atom above another structure of this formula, one built by analogy with a form of GaCrSe₃, in space group Pnma.", "The magnetic order is undecided, since the lowest states are too close to rank with confidence.", "The gap depends on the order: in r²SCAN+rVV10 and on the same k-points, another state, with opposed spins and no net moment, has a gap that is 0.36 eV wider."]}, "run_times": {"this_property": ["HSE06 single point with band energies, 2 runs (10 atoms, 36 k-points, bands at 7 k-points, spin-polarised): 27 to 35 s each on 16 vCPUs (AMD EPYC).", "PBEsol+U single point, 6 runs (10 atoms, 36 k-points, spin-polarised): 8 to 17 s each on 4 vCPUs, summing to 80 s.", "PBEsol+U search for the lowest filling of the orbitals (10 atoms, 36 k-points, spin-polarised, light settings): 16 s on 4 vCPUs (AMD EPYC 9R45).", "r²SCAN+rVV10 single point with independent-particle optics (10 atoms, 160 k-points, 80-point k-mesh for the optics, 121 bands, k·p interpolation between the k-points, spin-polarised): 59 s on 16 vCPUs (Intel Xeon).", "r²SCAN+rVV10 single point with independent-particle optics (10 atoms, 160 k-points, 1 k-point for the optics, 25 empty bands, spin-polarised): 40 s on 16 vCPUs (AMD EPYC).", "Together these used 49 vCPU-minutes."]}}